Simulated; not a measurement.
{"material": "amorphous SiO₂/largely crystalline HfO₂ with an oxide layer of 50% Ga and 50% Sr", "family": "dipole layers between amorphous silica and largely crystalline hafnia", "design": {"dopant": "Sr", "codopant": "Ga", "share": 50}, "added_cations_1e14_per_cm2": {"Ga": 3.63, "Sr": 3.63}, "method": "Learned potentials made this structure. NEP89 quenched the two films, and PET-MAD relaxed them, and then, with every mass set to 25 u, melted the middle of the stack at 5000 K, held it at 3200 K for 4.5 ps, cooled it to 1400 K in 9 ps and then to 100 K, and relaxed it. r²SCAN at 500 eV (PAW, Γ point, dipole correction) then relaxed it for up to 12 steps, towards 0.12 eV/Å. Atoms tagged 0 stayed where the potentials put them, and those tagged 2 moved as one body. The undoped stacks' and crystalline oxides' values were calculated beforehand in the DFT code, with the same PAW files. A threshold shift is the vacuum step of a blank, which is the same stack with a layer of HfO₂, less this stack's.", "check_against_measurements": "This method missed its check: for six elements, differences between mean shifts were 0.32 V off, where 0.25 was allowed and predicting no change gives 0.44. That supports a large change's direction, and not its size. The other quantities are unchecked. No measured shift was compared for Ga. Measured with Sr alone, in other stacks: the most negative of five caps of unknown dose (Kirsch et al., Applied Physics Letters, 2008), whose shifts were 0.25 to 0.6 V in size (Sivasubramani et al., VLSI Symposium 2007).", "limits": "There is no silicon channel, gate metal or fixed charge, and the layer was put at the interface by hand. The potentials have no explicit long-range electrostatics. PET-MAD's energies favour large dipoles more than r²SCAN's do, so it probably exaggerates differences between layers. The slab's free faces can set its gap. The melt's height is fixed by an assumed volume for each oxide, which the added thickness mostly repeats.", "note": "This is one small glass. Its step scatters from glass to glass by 0.6 to 1.2 V, depending on the layer, so only the mean of many is a prediction. A state's shares are as the DFT code divides it among the atoms, and another division would give other shares.", "zero_of_the_shifts": "The blank only adds HfO₂ to HfO₂, which should shift nothing, yet its vacuum step lies 0.26 ± 0.05 V from that of the stack with no layer, for an unknown cause. So the zero of these shifts is unsure by about that much, and those from the blank were mostly more negative than the measured ones.", "threshold_shift_of_all_cells_V": {"mean": -0.615, "standard_error": 0.08, "cells": 128, "mean_from_the_stack_with_no_layer": -0.35}, "r2SCAN": {"vacuum_step_hafnia_less_silica_eV": -0.478, "slab_gap_eV": 3.757, "highest_filled_state_shares": {"O": 0.95, "Si": 0.0, "Hf": 0.04, "Sr": 0.01, "Ga": 0.0}, "lowest_empty_state_shares": {"O": 0.65, "Si": 0.12, "Hf": 0.07, "Sr": 0.07, "Ga": 0.09}, "threshold_shift_V": -0.874, "largest_force_left_eV_per_angstrom": 0.073, "dopants": {"Ga": {"effective_coordination_number": 4.29, "oxygen_bond_angstrom": 1.886, "share_of_its_oxygens_on_Si": 0.47, "share_of_its_oxygens_on_Hf": 0.4}, "Sr": {"effective_coordination_number": 5.46, "oxygen_bond_angstrom": 2.568, "share_of_its_oxygens_on_Si": 0.43, "share_of_its_oxygens_on_Hf": 0.57}}, "Si_O_Si_bridges": 43, "oxygens_on_one_Si": 10, "O_O_bonds": 0}, "structure_from_the_learned_potentials": {"cell_angstrom": [10.5, 10.5, 28.0], "elements": "O O O O Si O O Si O Si O Si O O O O O Si Si O O Si Si Si O Si O O O Si O O O Si Si O O O Si O Si O O Si O Si O O Si O O O O O Si O O O O O O Si O Si Si O O O Si O O Si O O Hf O O O O O Hf O Hf Hf O O O Hf Hf O Hf Hf O O Hf Hf O O O O O O O O O Hf O O Hf Hf O O O O O O O Hf O O O Hf Hf Hf O Hf Hf O O O Hf O O O Hf O O O Hf O Hf O Hf O O Sr O Sr O Ga O O Ga Ga Sr Ga O Sr O O O O", "tags": "111010101100111010101010011111110101000001110000000000011001110011110001112212122212112122222111111122121221212212112121112111222212211221112122111111111111111111", "positions_angstrom": [[3.984, 8.217, 19.352], [7.908, 7.95, 9.76], [8.487, 1.641, 9.706], [5.884, 2.443, 5.323], [9.78, 2.216, 10.517], [0.564, 1.267, 5.238], [5.058, 5.911, 12.488], [8.22, 1.629, 8.123], [9.446, 6.343, 11.25], [2.086, 5.457, 9.901], [4.979, 0.571, 7.088], [3.121, 4.092, 7.506], [5.22, 2.33, 14.471], [10.439, 0.395, 18.756], [2.114, 5.736, 14.043], [8.508, 2.124, 5.083], [3.35, 8.944, 9.212], [9.2, 8.319, 5.7], [2.708, 7.828, 8.227], [8.0, 7.351, 5.094], [5.581, 1.18, 9.548], [5.835, 0.018, 8.341], [4.035, 2.135, 13.358], [1.862, 1.843, 8.6], [3.276, 1.653, 5.454], [4.7, 8.355, 9.961], [5.091, 3.881, 10.484], [3.206, 4.827, 8.929], [9.28, 3.75, 10.685], [9.664, 5.198, 10.07], [4.834, 6.709, 10.026], [8.909, 5.819, 8.791], [7.012, 6.582, 7.371], [7.946, 6.991, 11.114], [3.934, 6.487, 5.993], [1.034, 8.185, 14.396], [9.583, 1.3, 7.32], [5.411, 6.386, 5.298], [4.66, 1.943, 6.273], [0.157, 7.94, 5.051], [6.974, 6.236, 5.77], [4.831, 8.886, 11.47], [3.147, 2.032, 9.627], [5.416, 5.439, 10.95], [1.915, 0.639, 7.509], [9.534, 1.0, 5.716], [1.792, 3.168, 7.638], [2.84, 7.321, 5.134], [8.152, 7.243, 8.331], [7.395, 0.229, 7.935], [2.162, 9.77, 5.248], [4.149, 7.168, 7.434], [7.429, 4.682, 5.452], [3.195, 5.057, 6.218], [1.643, 8.293, 5.63], [4.659, 1.772, 11.876], [1.978, 6.963, 9.379], [9.048, 9.944, 5.449], [7.467, 2.858, 7.365], [0.655, 4.837, 9.595], [2.373, 5.236, 11.472], [4.62, 2.271, 10.32], [4.41, 3.12, 7.362], [1.981, 0.748, 5.863], [2.025, 4.549, 12.927], [0.61, 1.825, 9.653], [5.757, 9.032, 8.905], [0.623, 3.795, 12.988], [7.337, 3.072, 5.757], [9.196, 7.953, 7.303], [1.437, 8.235, 7.228], [1.362, 6.75, 15.102], [3.303, 3.606, 13.272], [1.976, 1.829, 17.996], [2.246, 0.452, 22.521], [0.494, 6.85, 22.945], [10.356, 6.356, 15.575], [2.25, 9.698, 20.937], [3.33, 3.715, 16.708], [5.747, 9.706, 20.933], [9.245, 0.453, 22.519], [5.747, 7.179, 21.134], [9.233, 9.164, 18.684], [5.746, 0.456, 22.518], [7.946, 0.389, 18.841], [7.999, 7.285, 15.209], [5.746, 1.929, 21.128], [6.933, 2.299, 15.583], [7.498, 8.292, 21.417], [7.497, 4.41, 22.89], [5.746, 5.705, 22.522], [0.498, 3.038, 21.419], [3.998, 4.409, 22.894], [0.28, 3.287, 19.307], [5.654, 7.237, 18.609], [6.63, 8.75, 15.681], [6.134, 6.946, 16.672], [2.313, 9.305, 17.506], [9.211, 9.302, 16.602], [0.14, 1.302, 14.728], [0.496, 4.408, 22.89], [9.247, 7.174, 21.124], [6.584, 4.196, 16.42], [7.5, 6.852, 22.944], [5.888, 1.844, 17.48], [7.497, 3.042, 21.416], [2.246, 7.171, 21.131], [3.061, 0.993, 13.868], [3.995, 8.29, 21.421], [9.91, 5.317, 19.045], [7.497, 9.66, 22.892], [0.495, 9.658, 22.888], [7.506, 2.98, 19.327], [2.247, 1.921, 21.13], [9.137, 4.324, 17.578], [2.467, 6.863, 16.276], [3.994, 6.851, 22.949], [5.879, 3.788, 18.456], [9.248, 1.924, 21.13], [3.994, 0.517, 19.067], [4.118, 3.288, 19.33], [9.197, 2.02, 18.513], [3.996, 3.042, 21.419], [2.406, 3.737, 18.396], [1.295, 5.62, 18.53], [2.022, 0.059, 18.949], [2.246, 5.702, 22.523], [5.746, 4.457, 20.935], [3.996, 1.601, 22.945], [3.998, 9.659, 22.894], [7.966, 5.852, 16.771], [7.495, 1.603, 22.943], [9.244, 9.702, 20.934], [8.155, 2.639, 14.011], [5.889, 0.14, 18.867], [9.247, 4.451, 20.933], [0.496, 1.599, 22.948], [0.603, 8.33, 19.299], [2.425, 7.368, 18.246], [5.292, 8.391, 14.343], [9.246, 5.704, 22.517], [6.883, 5.58, 18.645], [0.497, 8.287, 21.416], [2.249, 4.45, 20.938], [5.697, 9.306, 17.414], [3.574, 1.228, 16.327], [9.259, 9.6, 13.945], [4.361, 5.407, 15.441], [7.342, 8.409, 19.332], [9.671, 8.101, 15.014], [7.028, 5.661, 10.85], [4.092, 5.961, 18.259], [9.212, 0.339, 15.461], [9.935, 2.555, 13.595], [1.155, 10.26, 13.188], [5.523, 7.701, 12.709], [7.368, 7.923, 12.286], [7.558, 0.148, 12.555], [7.128, 0.204, 15.137], [9.818, 1.46, 11.953], [9.104, 6.934, 18.077], [8.713, 1.79, 16.609]]}, "structure_after_r2SCAN": {"cell_angstrom": [10.5, 10.5, 28.0], "elements": "O O O O Si O O Si O Si O Si O O O O O Si Si O O Si Si Si O Si O O O Si O O O Si Si O O O Si O Si O O Si O Si O O Si O O O O O Si O O O O O O Si O Si Si O O O Si O O Si O O Hf O O O O O Hf O Hf Hf O O O Hf Hf O Hf Hf O O Hf Hf O O O O O O O O O Hf O O Hf Hf O O O O O O O Hf O O O Hf Hf Hf O Hf Hf O O O Hf O O O Hf O O O Hf O Hf O Hf O O Sr O Sr O Ga O O Ga Ga Sr Ga O Sr O O O O", "tags": "111010101100111010101010011111110101000001110000000000011001110011110001112212122212112122222111111122121221212212112121112111222212211221112122111111111111111111", "positions_angstrom": [[4.164, 8.104, 19.211], [7.913, 7.959, 9.748], [8.487, 1.656, 9.7], [5.884, 2.443, 5.323], [9.79, 2.227, 10.499], [0.564, 1.267, 5.238], [5.058, 5.882, 12.45], [8.22, 1.629, 8.123], [9.438, 6.36, 11.242], [2.085, 5.46, 9.89], [4.979, 0.571, 7.088], [3.121, 4.092, 7.506], [5.328, 2.246, 14.364], [10.602, 0.279, 18.578], [2.2, 5.623, 13.993], [8.508, 2.124, 5.083], [3.347, 8.946, 9.201], [9.2, 8.319, 5.7], [2.708, 7.824, 8.224], [8.0, 7.351, 5.094], [5.601, 1.204, 9.497], [5.835, 0.018, 8.341], [4.12, 2.064, 13.286], [1.862, 1.843, 8.6], [3.276, 1.653, 5.454], [4.693, 8.349, 9.958], [5.096, 3.881, 10.427], [3.204, 4.845, 8.908], [9.28, 3.757, 10.676], [9.659, 5.208, 10.073], [4.834, 6.708, 9.998], [8.918, 5.824, 8.779], [7.012, 6.582, 7.371], [7.931, 6.995, 11.103], [3.934, 6.487, 5.993], [1.102, 8.069, 14.251], [9.583, 1.3, 7.32], [5.411, 6.386, 5.298], [4.66, 1.943, 6.273], [0.157, 7.94, 5.051], [6.974, 6.236, 5.77], [4.787, 8.871, 11.467], [3.15, 2.019, 9.624], [5.419, 5.43, 10.917], [1.915, 0.639, 7.509], [9.534, 1.0, 5.716], [1.792, 3.168, 7.638], [2.84, 7.321, 5.134], [8.152, 7.243, 8.331], [7.395, 0.229, 7.935], [2.162, 9.77, 5.248], [4.149, 7.168, 7.434], [7.429, 4.682, 5.452], [3.195, 5.057, 6.218], [1.643, 8.293, 5.63], [4.755, 1.729, 11.808], [1.973, 6.974, 9.382], [9.048, 9.944, 5.449], [7.467, 2.858, 7.365], [0.65, 4.855, 9.59], [2.423, 5.22, 11.434], [4.642, 2.274, 10.282], [4.41, 3.12, 7.362], [1.981, 0.748, 5.863], [2.101, 4.468, 12.863], [0.602, 1.855, 9.613], [5.75, 9.038, 8.912], [0.688, 3.736, 12.876], [7.337, 3.072, 5.757], [9.196, 7.953, 7.303], [1.437, 8.235, 7.228], [1.409, 6.649, 14.999], [3.373, 3.512, 13.151], [2.144, 1.726, 17.861], [2.421, 0.327, 22.361], [0.669, 6.726, 22.785], [10.391, 6.238, 15.412], [2.425, 9.574, 20.777], [3.43, 3.621, 16.533], [5.922, 9.581, 20.773], [9.42, 0.328, 22.359], [5.922, 7.054, 20.974], [9.394, 9.046, 18.522], [5.921, 0.331, 22.358], [8.107, 0.283, 18.701], [8.082, 7.221, 14.996], [5.921, 1.804, 20.968], [7.037, 2.214, 15.487], [7.672, 8.168, 21.257], [7.672, 4.286, 22.73], [5.921, 5.58, 22.362], [0.673, 2.914, 21.259], [4.173, 4.285, 22.734], [0.436, 3.178, 19.147], [5.837, 7.122, 18.487], [6.716, 8.664, 15.556], [6.34, 6.862, 16.563], [2.514, 9.23, 17.386], [9.334, 9.202, 16.434], [0.279, 1.214, 14.629], [0.671, 4.284, 22.73], [9.422, 7.049, 20.964], [6.752, 4.115, 16.282], [7.674, 6.728, 22.784], [6.035, 1.75, 17.349], [7.672, 2.918, 21.256], [2.421, 7.046, 20.971], [3.163, 0.902, 13.775], [4.17, 8.166, 21.261], [10.062, 5.201, 18.888], [7.672, 9.536, 22.732], [0.67, 9.533, 22.728], [7.682, 2.874, 19.171], [2.422, 1.797, 20.97], [9.313, 4.235, 17.398], [2.498, 6.793, 16.174], [4.169, 6.726, 22.789], [6.057, 3.7, 18.326], [9.423, 1.8, 20.97], [4.161, 0.437, 18.969], [4.282, 3.208, 19.166], [9.363, 1.896, 18.37], [4.171, 2.917, 21.259], [2.558, 3.639, 18.237], [1.449, 5.52, 18.4], [2.19, -0.028, 18.826], [2.421, 5.577, 22.363], [5.921, 4.332, 20.775], [4.171, 1.477, 22.785], [4.173, 9.535, 22.734], [8.164, 5.774, 16.588], [7.67, 1.478, 22.783], [9.419, 9.577, 20.774], [8.26, 2.518, 13.903], [6.045, 0.038, 18.747], [9.422, 4.326, 20.773], [0.671, 1.475, 22.788], [0.776, 8.218, 19.137], [2.572, 7.287, 18.129], [5.258, 8.273, 14.348], [9.421, 5.58, 22.356], [7.068, 5.474, 18.507], [0.672, 8.163, 21.256], [2.424, 4.326, 20.778], [5.838, 9.228, 17.289], [3.723, 1.083, 16.213], [9.373, 9.562, 13.777], [4.472, 5.392, 15.395], [7.512, 8.293, 19.173], [9.741, 8.027, 14.812], [7.029, 5.661, 10.81], [4.258, 5.881, 18.047], [9.336, 0.251, 15.33], [10.051, 2.48, 13.54], [1.271, 10.164, 13.055], [5.493, 7.674, 12.685], [7.325, 7.932, 12.252], [7.633, 0.208, 12.487], [7.205, 0.105, 15.0], [9.882, 1.425, 11.891], [9.275, 6.837, 17.913], [8.828, 1.682, 16.472]]}, "run_times": ["melt and quench of 2 cells with the learned potential PET-MAD, 64 runs (162 atoms): 2,303 to 5,479 s each on 4 vCPUs (AMD EPYC, Intel Xeon).", "r²SCAN relaxation, 128 runs (162 atoms): 106 to 926 s each on 16 vCPUs (AMD EPYC, Intel Xeon).", "HSE06 single point, 4 runs (162 atoms): 407 to 569 s each on 16 vCPUs (AMD EPYC)."]}